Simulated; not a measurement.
{"formula": "BaSr2In6", "space_group": "P6/mmm", "property": "orbital make-up of the electronic states", "method": {"name": "r²SCAN, with Löwdin's projections of the states", "program": "our DFT code", "known_error": "In our tests on 61 crystals, our DFT code and VASP agreed within 0.05 eV on a centre and 1 point on a share nine times in ten, but another choice of orbitals often changes a share by 10 to 60% of itself, and typically moves a centre by 0.1 eV, or by 0.3 for an early metal's d and 0.7 for a metal's p."}, "notes": ["Our DFT code projects the states on free atoms' orbitals, made orthogonal by Löwdin's method, and our own script averages over energy, so counts and shares are approximate.", "A shell's centre is the mean energy of the middle 80% of its filled states, over all its element's atoms, and its marks are the means around their 10% and 90% points. Its count includes its share of the bonds, so a formally empty shell has one too.", "Energies are from the Fermi level, and states are counted down to −17 eV. A shell may have gaps between its marks, so its centre is a mean and needn't be a level. Weight in a distant band can pull a mark far out, and the centre too.", "Densities of states are of both spins, and are converged to about 5%, except beside narrow peaks and in dips. Those at the Fermi level are averaged over about 0.1 eV, so beside a steep edge they take in its tail.", "The rest of the states lies in shells that aren't named, such as most elements' outer s, or in no orbital, as between the atoms. Most metals' empty p shells aren't projected on, so their neighbours' counts and shares take in part of that weight.", "The empty d shells of Ba and Sr are projected on for the shares, and not for the counts.", "The d shells of Ba and Sr are wide enough to take in part of the neighbours' states, so their weight at the Fermi level can be too high.", "These states are calculated without spin–orbit coupling, which would split Ba 5p and In 5p."], "values": {"filled_shells": {"Ba 5p": {"electrons_per_atom": 6.0, "centre_eV": -13.84, "lower_mark_eV": -14.0, "upper_mark_eV": -13.7}, "In 5s": {"electrons_per_atom": 1.2, "centre_eV": -5.77, "lower_mark_eV": -7.6, "upper_mark_eV": -2.7}, "In 5p": {"electrons_per_atom": 2.6, "centre_eV": -1.95, "lower_mark_eV": -5.9, "upper_mark_eV": -0.3}}, "states_at_the_fermi_level_per_eV_per_atom": 0.56, "mean_states_per_eV_per_atom_in_ranges_from_the_fermi_level": {"−1.5 to 0 eV": 0.65, "−0.3 to 0 eV": 0.66, "0 to 0.3 eV": 0.43, "0 to 1.5 eV": 0.39}, "shares_at_the_fermi_level_percent": {"In 5p": 61, "Sr 4d": 23, "Ba 5d": 12, "In 5s": 1, "the rest": 3}, "states_at_the_fermi_level_per_eV_per_atom_of_its_element": {"Ba 5d": 0.62, "Sr 4d": 0.58, "In 5s": 0.006, "In 5p": 0.52}}, "structure": {"cell": {"a": 8.439, "c": 4.916}, "sites": [["Ba", "1a", 0, 0, 0], ["Sr", "2c", "1/3", "2/3", 0], ["In", "6k", 0.3353, 0, 0.5]], "relaxed_in": "r²SCAN", "starting_structure": "a calculated one from the Alexandria database"}, "ground_state": {"method": "r²SCAN", "program": "our DFT code", "energy_above_hull_meV_per_atom": 77, "magnetic_order": "none"}, "notes_on_the_results": {"notes": ["Within 1.5 eV of the Fermi level the density of states, per eV and atom and averaged over about 0.1 eV, is highest (0.73) at −0.30 eV. It stays above half of that from −2.23 to +0.62 eV, which reaches beyond those 1.5 eV. Within 1.5 eV of the Fermi level it is lowest (0.31) at +0.75 eV."]}, "run_times": {"this_property": ["Our DFT code, r²SCAN single point with density of states, 2 runs (9 atoms, 175 k-points, 1,134-point k-mesh for the density of states): 16 to 19 s each on 16 vCPUs (AMD EPYC).", "Of these, the runs added for the analysis of the shells (methods run: r²SCAN) used 5.1 vCPU-minutes.", "Of these, the runs added for the analysis of the Fermi level (methods run: r²SCAN) used 4.3 vCPU-minutes.", "A calculation may also rest on runs that weren't added for it."]}}